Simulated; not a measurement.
{"formula": "LaCrO3", "space_group": "Imma", "property": "band gap and magnetic moments under pressure", "method": {"name": "r²SCAN+U (U = 1 eV on Cr), from cells of slightly less and more volume with the shape and atoms relaxed, at 0 K", "program": "dft", "known_error": "In our tests of r²SCAN on nine mostly stiff crystals without moments, the gap's dE/d ln V was on average 1.0 eV from the measured one and its dE/dP 7 meV per GPa, though a soft crystal's error per GPa can be many times that, and those tests say nothing of a magnet's slopes."}, "notes": ["The remaining notes are on the crystal's structure and ground state.", "A measured crystal that otherwise matches it is reported with a distortion to a lower symmetry, which the calculated one lacks.", "In our tests on oxides, the gap in r²SCAN with a U missed measured ones by 0.5 eV on average, and was about as often too wide as too narrow.", "r²SCAN+U can choose the wrong magnetic order, or give one to a crystal that really has none."], "caution": "Some of these results are doubtful; see the notes after them.", "structure": {"cell": {"a": 5.476, "b": 7.748, "c": 5.544}, "sites": [["La", "4e", 0, 0.25, 0.494], ["Cr", "4a", 0, 0, 0], ["O", "4e", 0, 0.25, 0.9265], ["O", "8g", 0.25, 0.0401, 0.25]], "relaxed_in": "r²SCAN+U (U = 1 eV on Cr)", "starting_structure": "a calculated one from the Open Quantum Materials Database"}, "values": {"gap_slope_with_pressure_meV_per_GPa": 3.4, "gap_slope_with_log_volume_eV": -0.65, "least_direct_gap_slope_with_log_volume_eV": -1.08, "log_moment_slope_with_log_volume": 0.24, "hydrostatic_bulk_modulus_GPa": 190}, "measured": ["The measured bulk modulus is 188 GPa, at room temperature, by neutron diffraction under pressure, on a powder, for the crystal whose published structure has space group Pnma (Zhou et al., Physical Review Letters, 2011).", "A bulk modulus that is fitted to volumes under pressure depends on how fast the fit lets it rise with pressure, and can be off by several per cent. At room temperature it also tends to lie below its value at 0 K.", "Measured on LaCrO3 (Pnma): bulk modulus 188 GPa (high-pressure neutron powder diffraction at room temperature)."], "ground_state": {"method": "r²SCAN+U", "program": "dft", "energy_above_hull_meV_per_atom": 0, "band_gap_eV": 2.87, "magnetic_order": "antiferromagnetic"}, "notes_on_the_results": {"notes": ["With 2% less and more volume (steps of 0.02 in ln V), and the shape and atoms relaxed, in the same magnetic order, the pressure changes by +3.97 and −3.63 GPa, which is a bulk modulus of 190 GPa. Each 1% of volume changes a by 0.35%, b by 0.38% and c by 0.27%.", "The r²SCAN+U gap changes by +9 meV when squeezed and by −17 meV when stretched, so dE/d ln V is −0.65 eV and dE/dP is 3.4 meV per GPa. The two sides differ, so that slope is rough.", "The least direct gap changes by +21 meV when squeezed and by −22 meV when stretched, so its dE/d ln V is −1.08 eV and its dE/dP is 5.7 meV per GPa.", "The integral of the spin density's size, which is 0.60 μB per atom, changes by −0.48% when squeezed and by +0.48% when stretched, so d ln m/d ln V is 0.24.", "Its elastic constants didn't settle whether the structure is mechanically stable, and these results are for it with its symmetry kept.", "A slope of under 1 eV in the volume is within the method's error, so even its sign is unsure."]}, "run_times": {"this_property": ["r²SCAN+U relaxation in a fixed cell, 6 runs (10 atoms, 7×7×7 k-mesh, spin-polarised): from 25 s (4 steps) to 37 s (3 steps) on 16 vCPUs (Intel Xeon), summing to 2.8 min.", "r²SCAN+U single point with band energies, 3 runs (10 atoms, 7×7×7 k-mesh, spin-polarised): from 17 s (bands at 89 k-points) to 23 s (bands at 67 k-points) on 16 vCPUs (Intel Xeon), summing to 59 s.", "Together these used 61 vCPU-minutes."]}}